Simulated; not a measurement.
{"series": "A radical breaks one of a surface atom's bonds (the etchant: X; the surface: Si₀.₅Ge₀.₅(100)-(2×1), with one X on each dimer atom; the site: atom 55, (*GeX)(*Si)₂SiX; the bond: to *GeX (a dimer bond); the atom's end groups: X; the atom's bonds to the solid: 3; the atom that the radical attacks: the reacting one)", "what_changes": "the halogen X", "about": "These values are gathered from the members' own records, and the series may have further members that aren't given here. A pair of members is compared in the methods that have both. The methods disagree on it if two put it in opposite orders, each by more than any stated margin, and it's otherwise too close to tell if one is within that margin. Signs are counted likewise. A percentage is null where the mean size is within the margin. Agreement between methods doesn't show that they're right.", "quantities": [{"quantity": "the reaction energy, in eV", "methods_and_checks": ["Plane-wave PAW DFT on slabs in the DFT code, with no zero-point terms. A learned potential proposed the structures, r²SCAN+rVV10 converged them, and any other method is a single point on those. For five abstractions of H from silanes and germane by H or Br atoms in the gas, whose measured activation energies are 0.03 to 0.22 eV, r²SCAN+rVV10 and HSE06-D3(BJ) gave no barrier, and CCSD(T) on r²SCAN+rVV10's paths was 67% too low, so all missed our mark. The highest step of one atom's removal didn't predict the measured activation energies of eight whole etches of Si and SiO₂, and missed our mark. Three of those, all by halogens or their atoms, had a stage for which no path to a stable product was found, and the other five were off by 0.8 eV on average (about 80%). RPBE has no dispersion term, so can put a state that dispersion binds, as it does a large adsorbed molecule, far too high. The methods' agreement is therefore also counted without it. A value “on a cluster” is a hybrid's on the slab, corrected to the named method on a cluster that is cut from it, and so isn't independent of that hybrid's."], "members": [{"member": "F", "note": "Its own record lists a doubt. A search for the etchant's first reaction there has a record of its own.", "r²SCAN+rVV10": -4.54, "HSE06-D3(BJ)": -4.25, "rev-vdW-DF2": -4.67, "RPBE": -3.98, "ωB97M-V on a cluster": -4.46}, {"member": "Cl", "note": "Its own record lists a doubt.", "r²SCAN+rVV10": -1.92, "HSE06-D3(BJ)": -1.87, "rev-vdW-DF2": -1.9, "RPBE": -1.1, "ωB97M-V on a cluster": -1.93}], "agreement": {"margin": 0.03, "all methods but RPBE and ωB97M-V on a cluster": {"on_each_member's_sign": {"agree": 2, "disagree": 0}, "on_each_pair's_order": {"agree": 1, "disagree": 0}}, "all methods": {"on_each_member's_sign": {"agree": 2, "disagree": 0}, "on_each_pair's_order": {"agree": 1, "disagree": 0}}, "HSE06-D3(BJ) against r²SCAN+rVV10": {"on_each_member's_sign": {"agree": 2, "disagree": 0}, "on_each_pair's_order": {"agree": 1, "disagree": 0}, "mean_difference": 0.17, "mean_absolute_difference_as_percent_of_the_mean_size": 5.3, "mean_absolute_difference_in_changes_between_members_as_percent_of_their_mean_size": 9.2}, "rev-vdW-DF2 against r²SCAN+rVV10": {"on_each_member's_sign": {"agree": 2, "disagree": 0}, "on_each_pair's_order": {"agree": 1, "disagree": 0}, "mean_difference": -0.055, "mean_absolute_difference_as_percent_of_the_mean_size": 2.3, "mean_absolute_difference_in_changes_between_members_as_percent_of_their_mean_size": 5.7}, "RPBE against r²SCAN+rVV10": {"on_each_member's_sign": {"agree": 2, "disagree": 0}, "on_each_pair's_order": {"agree": 1, "disagree": 0}, "mean_difference": 0.69, "mean_absolute_difference_as_percent_of_the_mean_size": 21.4, "mean_absolute_difference_in_changes_between_members_as_percent_of_their_mean_size": 9.9}, "ωB97M-V on a cluster against r²SCAN+rVV10": {"on_each_member's_sign": {"agree": 2, "disagree": 0}, "on_each_pair's_order": {"agree": 1, "disagree": 0}, "mean_difference": 0.035, "mean_absolute_difference_as_percent_of_the_mean_size": 1.4, "mean_absolute_difference_in_changes_between_members_as_percent_of_their_mean_size": 3.4}}}]}